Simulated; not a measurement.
{"formula": "Tl3PS4", "space_group": "Pnma", "property": "relaxed structure and ground state", "method": {"name": "vdW-DF-cx", "program": "VASP 6.6.1", "in_general": "The crystal is relaxed with density functional theory in VASP, a plane-wave PAW code, using vdW-DF-cx, a nonlocal van der Waals functional, with spin. DFT starts from a learned potential's guess (PET-MAD or PET-OMat) where that lies near the starting structure, and from the starting structure too where the guess goes far. A few collinear magnetic orders are tried wherever a moment survives, and the relaxation keeps the starting symmetry unless such an order lowers it. All this is at 0 K, for perfectly ordered crystals, without zero-point energy, spin–orbit coupling or a Hubbard U. VASP gives the energies, forces and stresses, and our own optimiser moves the atoms and the cell, with the stress corrected for the finite cutoff.", "caveats": ["Spin–orbit coupling, which is left out, may narrow this gap. In our tests on 202 insulators with thallium, pooled over methods from PBE and r²SCAN to hybrids and G₀W₀, it took 0.15 eV off the gap in the median, and up to 1.0."]}, "values": {"volume_Å3_per_atom": 26.05, "density_g_per_cm3": 6.15, "formation_energy_eV_per_atom": -0.429, "band_gap_eV": 1.8, "least_direct_gap_eV": 1.8, "magnetic_order": "none"}, "structure": {"cell": {"a": 8.716, "b": 10.675, "c": 8.961}, "sites": [["Tl", "4c", 0.1181, 0.25, 0.111], ["Tl", "8d", 0.0564, 0.5472, 0.3037], ["P", "4c", 0.2219, 0.25, 0.5284], ["S", "4c", 0.0041, 0.25, 0.4381], ["S", "4c", 0.199, 0.25, 0.7597], ["S", "8d", 0.1603, 0.5916, 0.9659]], "relaxed_in": "vdW-DF-cx", "starting_structure": "a measured one from the Crystallography Open Database", "before_relaxation": {"space_group": "Pnma", "cell": {"a": 8.733, "b": 10.849, "c": 8.959}, "sites": [["Tl", "4c", 0.1219, 0.25, 0.1115], ["Tl", "8d", 0.0551, 0.5488, 0.3029], ["P", "4c", 0.224, 0.25, 0.527], ["S", "4c", 0.011, 0.25, 0.438], ["S", "4c", 0.202, 0.25, 0.755], ["S", "8d", 0.16, 0.5964, 0.965]]}}, "measured": ["Measured at an unlisted temperature: a = 8.733 Å, b = 10.849 Å and c = 8.959 Å (Bulletin de la Societe Chimique de France, page 429, 1981; COD 1530880). The relaxed volume is 1.8% smaller. In the measured cell, the relaxed fractional coordinates put every atom within 0.06 Å of its measured place."], "notes_on_the_results": {"notes": ["Relaxed Tl₃PS₄: space group Pnma, 32 atoms in the primitive cell, 26.05 Å³ per atom, 6.15 g/cm³", "Neighbours: Tl1 has 5 S at 3.04 to 3.39 Å and 2 Tl at 3.65 Å [2 more S at 3.89 Å]. Tl2 has 7 S at 3.06 to 3.42 Å and 2 Tl at 3.65 and 3.79 Å [1 more S at 4.05 Å]. P has 4 S (3 at 2.06 and 1 at 2.08 Å). S1 has 1 P at 2.06 Å and 6 Tl at 3.09 to 3.42 Å. S2 has 1 P at 2.08 Å and 5 Tl (2 at 3.06, 2 at 3.16 and 1 at 3.23 Å). S3 has 1 P at 2.06 Å and 4 Tl at 3.04 to 3.41 Å. The shortest Tl–P distance is 3.58 Å.", "Formation energy: −0.429 eV per atom, from hcp Tl (space group P6_3/mmc), black P (space group Cmce; measured enthalpies usually start from red P or else from white P, which lies higher) and orthorhombic S₈ (space group Fddd).", "Magnetism: no moments survive from a start with parallel spins.", "Band gap (vdW-DF-cx): 1.80 eV, direct, at a point near k = (0, 0, 0.17). The conduction bands are as low at a point near k = (0, 0.22, 0), to within 0.01 eV. Spin–orbit coupling, which is left out, may narrow this gap. In our tests on 202 insulators with thallium, pooled over methods from PBE and r²SCAN to hybrids and G₀W₀, it took 0.15 eV off the gap in the median, and up to 1.0. Here k is in the reciprocal axes of the conventional cell."]}, "run_times": {"this_calculation": ["The learned potential PET-MAD, first guess at the structure, which DFT may not use (32 atoms): 10 s on 4 vCPUs (Intel Xeon).", "VASP, vdW-DF-cx single point (32 atoms, 8 k-points, spin-polarised, light settings): 3.6 min on 32 vCPUs (AMD EPYC).", "The learned potential PET-OMat, finite-difference Hessian to precondition DFT's relaxation, 2 runs (32 atoms): 10 to 13 s each on 4 vCPUs (Intel Xeon).", "VASP, vdW-DF-cx relaxation, 2 runs (32 atoms): 11 min (8 k-points, 5 steps) and 13 min (36 k-points, 3 steps) on 32 vCPUs (AMD EPYC).", "VASP, vdW-DF-cx single point with band energies (32 atoms, 3×3×3 k-mesh, bands at 73 k-points): 14 min on 32 vCPUs (AMD EPYC).", "Together these used 23 vCPU-hours."]}}